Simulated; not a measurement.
{"formula": "Mn3O2F4", "space_group": "P4_2/mnm", "property": "dielectric response", "method": {"name": "r²SCAN+U (U = 1.7 eV on Mn) finite displacements for the vibrations and the Born charges, by forces and Berry phases, and HSE06 perturbation theory for the electronic permittivity, at 0 K, in its magnetic order and averaged over that order's domains", "program": "dft", "known_error": "In our tests of this method on magnetic insulators in which HSE06 gave a value, most of them with a U, the electronic permittivity was typically 5% from the measured one (12 crystals, whose mean errors reached 10%), and the static one typically 7% (15, many measured at room temperature, whose mean errors reached 21%)."}, "notes": ["Perturbation theory here doesn't take r²SCAN with spin, so the electronic permittivity is HSE06's, on the same structure.", "The indices and the reflectance, at normal incidence, hold well below the gap and above the vibrations, and the polarisability is by Clausius and Mossotti's relation. A single permittivity is a mean over directions, and the single index and the reflectance follow from the mean electronic permittivity. The principal indices are listed lowest first, and the birefringence is their spread.", "Tensors have x along a and y in the plane of a and b, and a Born tensor is that of the atom at its site's listed position, with a row for each direction of the field. An element's sites are numbered in the structure's order.", "The listed frequencies are harmonic, at Γ and transverse, with each degenerate set given once. Stability away from Γ wasn't calculated.", "The remaining notes are on the crystal's structure and ground state.", "In our tests on five chlorides and bromides, the gap in r²SCAN with a U was up to 1.5 eV too narrow. We have tested no fluoride, whose gap may be several eV too narrow.", "r²SCAN+U can choose the wrong magnetic order, or give one to a crystal that really has none."], "caution": "The crystal's structure or ground state is in some doubt; see the notes after the results.", "structure": {"cell": {"a": 4.809, "c": 9.223}, "sites": [["Mn", "2a", 0, 0, 0], ["Mn", "4e", 0, 0, 0.3504], ["O", "4f", 0.3162, 0.3162, 0], ["F", "8j", 0.3139, 0.3139, 0.3127]], "relaxed_in": "r²SCAN+U (U = 1.7 eV on Mn)", "starting_structure": "a calculated one from the Materials Project"}, "values": {"static_permittivity": 8.07, "electronic_permittivity": 3.24, "ionic_permittivity": 4.83, "refractive_index": 1.8, "principal_refractive_indices": [1.743, 1.743, 1.913], "birefringence": 0.171, "reflectance_below_the_gap": 0.082, "electronic_polarisability_Å3_per_formula_unit": 10.9, "static_permittivity_tensor": [[7.87, 0, 0], [0, 7.87, 0], [0, 0, 8.47]], "electronic_permittivity_tensor": [[3.04, 0, 0], [0, 3.04, 0], [0, 0, 3.66]], "born_charges_e": [{"site": "Mn1", "mean": 2.6, "tensor": [[2.44, 0.46, 0], [0.46, 2.44, 0], [0, 0, 2.92]]}, {"site": "Mn2", "mean": 2.83, "tensor": [[2.34, 0.24, 0], [0.24, 2.34, 0], [0, 0, 3.82]]}, {"site": "O", "mean": -1.5, "tensor": [[-1.35, -0.43, 0], [-0.43, -1.35, 0], [0, 0, -1.8]]}, {"site": "F", "mean": -1.32, "tensor": [[-1.1, -0.41, 0.27], [-0.41, -1.1, 0.27], [0.39, 0.39, -1.74]]}], "infrared_active_frequencies_cm-1": [103, 171, 189, 229, 264, 278, 311, 354, 385, 484, 601, 615], "permittivity_that_each_adds": [0.02, 0.8, 0.83, 0.0, 0.17, 1.11, 0.01, 0.94, 0.15, 0.28, 0.29, 0.22], "other_optical_frequencies_cm-1": [67, 114, 125, 141, 204, 204, 239, 241, 242, 256, 261, 281, 282, 310, 371, 380, 390, 393, 404, 436, 499, 562, 625, 646, 678], "highest_polar_longitudinal_frequency_cm-1": 711}, "ground_state": {"method": "r²SCAN+U", "program": "dft", "energy_above_hull_meV_per_atom": 30, "magnetic_order": "antiferromagnetic"}, "notes_on_the_results": {"notes": ["Of the 4.83 that the ions add to the mean permittivity, 1.11 comes from the vibration at 278 cm⁻¹ (kinetic energy 59% Mn and 33% O), 0.94 from that at 354 cm⁻¹ (75% F and 24% Mn) and 0.83 from that at 189 cm⁻¹ (66% F, 19% O and 16% Mn). The lowest vibration that adds 0.1 or more is at 171 cm⁻¹ (73% Mn and 24% O), and adds 0.80. The polar vibrations' mean frequency, weighted by what each adds and taken over inverse squares, is 247 cm⁻¹.", "The lowest optical vibration's kinetic energy is 85% F and 15% O, and the highest one's 74% O and 25% Mn.", "The structure's symmetry forbids piezoelectricity.", "For comparison, the crystal was relaxed again and calculated wholly in PBEsol, with a U of 3.9 eV on Mn. Its volume there is 1.0% larger. Its gap on the k-mesh is then 1.87 eV. That gives a mean electronic permittivity of 3.82 and a static one of 8.98, with the lowest vibration at 65 cm⁻¹. That relaxation, and any run in PBEsol with phonons or Berry phases, count in this record's times, but not in its values.", "The remaining notes are on the crystal's structure and ground state.", "In its magnetic order, a distortion shifts atoms by up to 0.02 Å, which is averaged out in the structure that is given."]}, "run_times": {"this_property": ["r²SCAN+U finite-difference Γ-point phonons with their ground state (36 atoms, 48 k-points, spin-polarised): 9.4 min on 16 vCPUs (AMD EPYC).", "r²SCAN+U single point with Berry-phase polarisation, 28 runs (36 atoms, 54 k-points, spin-polarised): 23 to 73 s each on 16 vCPUs, summing to 26 min.", "HSE06 single point (36 atoms, 12 k-points, spin-polarised): 6.9 min on 16 vCPUs (AMD EPYC).", "HSE06 DFPT permittivity and Born charges with their ground state (36 atoms, 12 k-points, further k-points of its own for the field's response, spin-polarised): 8.3 min on 32 vCPUs (AMD EPYC).", "PBEsol+U single point, 2 runs (36 atoms, 24 k-points, spin-polarised): 18 to 20 s each on 4 vCPUs (AMD EPYC).", "PBEsol+U single point (36 atoms, 96 k-points, spin-polarised): 20 s on 16 vCPUs (AMD EPYC).", "PBEsol+U search for the lowest filling of the orbitals (36 atoms, 9 k-points, spin-polarised, light settings): 13 s on 4 vCPUs (AMD EPYC).", "PBEsol+U relaxation (36 atoms, 24 k-points, spin-polarised, 6 steps): 16 s on 16 vCPUs (AMD EPYC).", "PBEsol+U single point with band energies, 2 runs (36 atoms, 96 k-points, spin-polarised): 47 s (bands at 71 k-points) and 61 s (bands at 55 k-points) on 16 vCPUs (AMD EPYC).", "PBEsol+U DFPT Γ-point phonons, permittivity and Born charges with their ground state (36 atoms, 48 k-points, further k-points of its own for the field's response, spin-polarised): 12 min on 16 vCPUs (Intel Xeon).", "Together these used 20 vCPU-hours."]}}